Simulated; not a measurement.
{"material": "amorphous Sb₃₀Ga₂₃Te₄₇", "nominal_atomic_percent": {"Ga": 23.0, "Sb": 30.0, "Te": 47.0}, "how_its_cells_were_made": "A learned potential (a NEP) cooled 6 melts of about 100 atoms (starting temperature 1200 K) at 0.7 K/ps, under 0.3 GPa, and another, PET-MAD, annealed them. VASP, in r²SCAN+rVV10 without spin, then relaxed each glass's atoms and volume at 0 K. The melts were cooled under a load, which was chosen to bring six trial glasses near their measured densities. So fast a quench leaves more disorder than a real glass has, and the composition may really crystallise or unmix.", "cells": 6, "density": {"method": "The volume that VASP's r²SCAN+rVV10 gave after the learned potential's quench.", "known_error": "It was about 4% under the measured density in 32 chalcogenide glasses and films.", "g_per_cm3": 5.69}, "thermal_conductivity": {"method": "Calculated by the harmonic theory of Allen and Feldman, in r²SCAN+rVV10 without spin, by our plane-wave PAW DFT code. That relaxed each cell's atoms again at its volume, to 0.003 eV/Å, and found its force constants by perturbation theory, at 420 eV and Γ. They were interpolated to 4×4×4 wavevectors, with the long-ranged forces of the Born charges. Those forces are left out in cells 2, 3 and 4, where the filled and empty levels at that k-point, which may be a defect's, lie within 0.5 eV, and the levels there are smeared by 0.05 eV. A mode's diffusivity sums its couplings to the others by the heat flux, and we gave that sum's delta function a Gaussian's standard deviation of 0.31 to 0.33 meV, which is four spacings of the lower half of the modes. The modes have Bose–Einstein statistics, and the structure is frozen at every temperature. Anharmonicity, the long free paths of sound waves, any electrons' heat and a film's interfaces are left out.", "known_error": "It usually reads low, and it failed its check on changes. For about 35 chalcogenide glasses and films at room temperature, it gave a median of about 0.75 of the measured value, and 0.6 to 1.15 for eight in ten. Most bulk selenides read about 0.7, as did Ge₂Sb₂Te₅, the best-measured film, while one laboratory's films and two Te-rich glasses mostly read high. It followed the changes among bulk Ge–Ga–Se glasses, but among like tellurides it did worse than assuming none. Other temperatures are unchecked, and many such glasses soften or crystallise below 600 K.", "numerical_tests": "In tests on about ten chalcogenide cells, another k-point moved the value at 300 K by up to 4%, and the recommended 500 eV by about 1% at most. Leaving out the Born charges' forces lowered it by 2 to 6%. VASP's force constants, with our own sum, gave 7% more in one cell. Twice the atoms moved GeSe₂'s by −1 ± 3%.", "at_300_k_w_per_m_k": 0.149, "its_standard_error_over_the_cells": 0.003, "by_cell_at_300_k_w_per_m_k": {"1": 0.157, "2": 0.138, "3": 0.147, "4": 0.154, "5": 0.154, "6": 0.146}, "thermal_diffusivity_at_300_k_mm2_per_s": 0.122, "by_temperature_w_per_m_k": {"100 K": 0.14, "150 K": 0.145, "200 K": 0.148, "250 K": 0.149, "300 K": 0.149, "400 K": 0.15, "500 K": 0.15, "600 K": 0.15}}, "minimum_thermal_conductivity": {"method": "Cahill and Pohl's formula, for comparison, with the speeds of sound from Voigt's averages of VASP's r²SCAN+rVV10 elastic constants. For those a learned potential proposed how the ions follow a strain.", "known_error": "It reads high. For about 35 chalcogenides, the value at 300 K was a median 1.3 times the measured one, and 1.1 to 2.1 for eight in ten. Such cells' Young's moduli average about 14% under the measured ones, so the speeds are probably a little low.", "longitudinal_and_transverse_speeds_km_per_s": [2.55, 1.43], "at_300_k_w_per_m_k": 0.29, "at_high_temperature_w_per_m_k": 0.29}, "thermodynamics": {"method": "Our harmonic sums over the same r²SCAN+rVV10 modes of our DFT code, at constant volume.", "known_error": "They weren't checked against measurements. They leave out anharmonicity, expansion, the glass transition and the configurational entropy.", "heat_capacity_j_per_g_k": {"100 K": 0.176, "150 K": 0.199, "200 K": 0.208, "250 K": 0.213, "300 K": 0.215, "400 K": 0.218, "500 K": 0.219, "600 K": 0.22}, "vibrational_entropy_at_300_k_j_per_k_and_mole_of_atoms": 46.2, "zero_point_energy_mev_per_atom": 20.2}, "vibrations": {"method": "Our sums over the same harmonic r²SCAN+rVV10 modes and Allen–Feldman diffusivities of our DFT code, with the cells pooled. A participation ratio is 1 where all atoms share a mode's energy equally.", "known_error": "They weren't checked against measurements. In four cells of various glasses, VASP's wavenumbers agreed within about 5 cm⁻¹ (root mean square). So small a cell describes the lowest band poorly, and overstates a localised mode's participation ratio.", "columns": ["per cent of the modes", "their mean diffusivity in mm²/s", "per cent of the conductivity at 300 K", "their mean participation ratio at Γ", "per cent of the infrared intensity at Γ, by the Born charges of cells 1, 5 and 6"], "by_wavenumber_per_cm": {"0 to 20": [2.1, 0.59, 10.2, 0.29, 0.7], "20 to 40": [9.7, 0.315, 25.7, 0.47, 3.6], "40 to 60": [15.4, 0.211, 27.2, 0.51, 7.1], "60 to 80": [14.8, 0.153, 19.0, 0.49, 8.6], "80 to 100": [9.2, 0.092, 7.1, 0.33, 8.4], "100 to 120": [6.7, 0.048, 2.7, 0.21, 8.0], "120 to 140": [9.3, 0.041, 3.1, 0.22, 12.0], "140 to 160": [9.6, 0.025, 1.9, 0.15, 10.3], "160 to 180": [7.6, 0.019, 1.2, 0.13, 11.3], "180 to 200": [6.0, 0.019, 0.9, 0.1, 12.9], "200 to 220": [5.8, 0.016, 0.7, 0.08, 10.8], "220 to 240": [3.3, 0.009, 0.2, 0.06, 5.6], "240 to 260": [0.5, 0.001, 0.0, 0.02, 0.7], "260 to 280": [0.1, 0.0, 0.0, 0.02, 0.0]}}, "dielectric_response": {"method": "Perturbation theory in r²SCAN+rVV10 by our DFT code, on one shifted k-point, with the ions' part from the harmonic modes at Γ. One soft mode can dominate that part in a cell, so these are medians over cells 1, 5 and 6.", "known_error": "These weren't checked against measurements, and defect levels in a quenched cell's gap can inflate them. In 99 chalcogenide cells the electronic constant was a median 6% above that of a method in VASP, and the static one 9%. In cells 1, 5 and 6, the program warned that the k-points may be too few for this response.", "electronic_dielectric_constant": 17.6, "static_dielectric_constant": 33.7, "mean_born_charges_e": {"Ga": 2.35, "Sb": 1.39, "Te": -2.05}}, "run_times": ["r²SCAN+rVV10 relaxation, perturbation theory with a field and Allen–Feldman sums in our DFT code, 3 runs (98 to 102 atoms): 3,697 to 4,762 s each on 16 vCPUs (AMD EPYC).", "r²SCAN+rVV10 relaxation, perturbation theory and Allen–Feldman sums in our DFT code, 3 runs (98 to 102 atoms): 3,539 to 4,680 s each on 16 vCPUs (AMD EPYC)."]}